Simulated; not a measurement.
{"formula": "InN", "space_group": "P6_3mc", "property": "the cohesive energy, and the share of it that comes from correlation", "method": {"name": "AFQMC on cohesion, starting from the crystal as relaxed in r²SCAN", "program": "Our DFT code; VASP 6.6.1", "as_run": ["Our DFT code calculated the energy by auxiliary-field quantum Monte Carlo (AFQMC) for the structure that r²SCAN relaxed, in a supercell of 12 atoms at one k-point, with a basis made from PBEsol's orbitals. VASP carried it to the infinite crystal by the random-phase approximation (RPA) on Hartree–Fock orbitals."], "by_quantity": ["cohesive energy: AFQMC"], "in_general": "Auxiliary-field quantum Monte Carlo (AFQMC), without a constraint, in a supercell of up to 168 electrons, carried to the infinite crystal by Hartree–Fock and the random-phase approximation (RPA). It leaves out vibrations and spin–orbit coupling. Our DFT code does the random walk, with harder atomic datasets than a ground state's, at their own cutoff. VASP gives Hartree–Fock and the RPA. Our own scripts choose the supercells, extrapolate in the basis and the k-mesh, and add the parts.", "caveats": ["The error is judged from tests against measurements, the walk's noise and the supercell's shape."]}, "notes": ["Our DFT code calculated the energy by auxiliary-field quantum Monte Carlo (AFQMC) for the structure that r²SCAN relaxed, in a supercell of 12 atoms at one k-point, with a basis made from PBEsol's orbitals. VASP carried it to the infinite crystal by the random-phase approximation (RPA) on Hartree–Fock orbitals.", "All of these leave out spin–orbit coupling, which lowers a free atom of In. That would make a measured cohesive energy lower by up to 0.10 eV per atom, which the error doesn't include.", "The error is judged from tests against measurements, the walk's noise and the supercell's shape. Much of it cancels between two forms of one formula, whose corrections have differed by about 0.02 eV per atom in our runs. The walk had 351 orbitals, and was carried to a complete basis by walking with more for each electron in a cell of 4 atoms. The last part of that way is by a rule that we fitted on smaller crystals and free atoms. It adds 0.51 eV per atom to the crystal's energy, which the free atoms' calculated part largely cancels."], "caution": "Some of these results are doubtful; see the notes after them.", "values": {"cohesive_energy_by_AFQMC_in_eV_per_atom": 3.84, "correction_by_AFQMC_to_the_cohesive_energy_in_eV_per_atom": 0.15, "share_of_the_cohesive_energy_that_comes_from_correlation_in_%": 58}, "structure": {"cell": {"a": 3.548, "c": 5.722}, "sites": [["In", "2b", "1/3", "2/3", 0], ["N", "2b", "1/3", "2/3", 0.3794]], "relaxed_in": "r²SCAN", "starting_structure": "a measured one from the Crystallography Open Database"}, "notes_on_the_results": {"notes": ["Cohesive energy by AFQMC: 3.84 ± 0.13 eV per atom, from free atoms that are calculated in the same way, without zero-point motion.", "r²SCAN itself gives 3.69 eV per atom, so the correction by AFQMC is 0.15 ± 0.13.", "That correction is under twice its error, so it doesn't quite settle whether the two methods disagree.", "On the same structure, Hartree–Fock gives 1.62 eV per atom, and with the RPA's correlation on its orbitals it gives 3.28. The walk adds 0.56 to that, since the RPA overstates the free atoms' correlation more than the crystal's. So correlation gives 58 ± 1% of the cohesive energy."], "on_the_method": {"uncertainty_of_the_calculation": {"cohesive energy": "0.13 eV per atom"}}}, "run_times": {"this_calculation": ["Our DFT code, PBEsol ground state (4 atoms, 48 k-points): 4 s on 4 vCPUs (Intel Xeon).", "Our DFT code, free-projection AFQMC energy with its PBEsol orbitals (12 atoms, 1 k-point, 108 correlated electrons, 351 orbitals, statistical error of 0.9 meV per atom): 45 min on 32 vCPUs (AMD EPYC).", "Our DFT code, free-projection AFQMC energy with its PBEsol orbitals, 2 runs (4 atoms, 1 k-point, 36 correlated electrons): 3.2 min (117 orbitals, statistical error of 1.4 meV per atom) and 10 min (216 orbitals, statistical error of 1.9 meV per atom) on 16 vCPUs (Intel Xeon)."]}}